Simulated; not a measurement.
{"title": "The residual resistivity of Ru (hcp) with N between the sites, 6.2 for each 100 of all its sites", "composition, at.%": {"Ru": 94.1, "N": 5.9}, "the perfect crystal": "Ru (hcp), P6_3/mmc (194)", "series": ["The residual resistivity of Ru (hcp) with N between the sites", "The residual resistivity of Ru (hcp) with defects, about 6 for each 100 of all the crystal's sites", "The residual resistivity of conductors with N between the sites, about 6 for each 100 of all the crystal's sites"], "method": "The Kubo–Greenwood formula, summed by our own script on the levels and velocities of plane-wave PAW DFT in VASP 6.6.1, in r²SCAN, PBEsol and LDA, all on structures that PBEsol relaxed at 520 eV on 2×2×2 k-points. Each method has one self-consistent run on each cell, on 8 other inequivalent k-points, at 400 eV, with a Gaussian smearing of 0.1 eV and the PBE PAW datasets N and Ru. The runs have no spin, and no moments were tried. A periodic cell conducts perfectly by itself, so each one's conductivity, as a mean over directions, was summed with an added scattering rate η of 0.1 to 0.5 eV (a Lorentzian's half width), and fitted to 1/(ρ + aη) + cη. The result is the cells' mean ρ, and the extrapolation is our own. The atoms are at rest, so it leaves out phonons, as well as grain boundaries, surfaces, spin–orbit coupling and localisation beyond the cell.", "structures found by": "Three supercells of different shapes each had 192 Ru sites. In each, 12 N atoms were put at random, but at least 2.45 Å apart, on images of one place. That place is the lowest that the learned potential PET-MAD found for a lone one, by relaxing it from 4 holes and points between neighbours. Each cell was shaken and relaxed on PET-MAD, and PBEsol then relaxed its atoms and its cell. The disorder is frozen in, and wasn't annealed. We didn't calculate whether the crystal would hold so much, or would hold it in this form, so a real film may instead have other defects, clusters or a second phase.", "our tests": "We compared about 680 of our results with about 3 defects for each 100 sites, in PBEsol, with the dilute limit by another method and program, which they needn't match exactly. In hosts with ample carriers, about 530 defects with no spin gave a median of 0.99 times that limit, with four fifths between 0.78 and 1.22 times, and all between 0.3 and 2.5. Another 70 weak scatterers, whose limit is under 5 µΩ·cm, gave 0.8 to 2.3 times, and 34 that were run with spin 0.2 to 1.9. In semimetals and other hosts with few carriers, 46 gave 0.1 to 3.3 times. That leaves out the cases that we call unresolved and ten whose guests lay in another place, and no larger amount was compared. The functionals share these errors, so their spread is no bound on them.", "lab check": "This method narrowly passed its lab check on crystals. r²SCAN (or PBEsol, for three with moments) was off by a factor of 1.32 on average, where our limit for passing is 1.35, against the measured residual resistivities of 21 crystals with 2 to 26% of vacancies or solutes. It gave 0.6 to 1.3 times the measured value, but 3.5 times for one nitride whose perfect crystal is unstable. It put in the right order all ten pairs that differ only in amount, and whose measured values differ by over 20%. None had interstitials or exchanged atoms, and none was of NiAl, TiN, Ru, Mo, Rh or Ir.", "results": {"r²SCAN": {"the residual resistivity, in µΩ·cm": 32.3, "the same from each cell alone, µΩ·cm": [36.4, 29.3, 31.0], "the same from η of 0.2 to 0.6 eV, µΩ·cm": 33.7, "the same for the perfect crystal, which should give zero, µΩ·cm": 0.3, "states at the Fermi level, per eV and atom": 0.78, "the perfect crystal's states there": 0.83}, "PBEsol": {"the residual resistivity, in µΩ·cm": 32.3, "the same from each cell alone, µΩ·cm": [36.5, 29.4, 30.9], "the same from η of 0.2 to 0.6 eV, µΩ·cm": 33.8, "the same for the perfect crystal, which should give zero, µΩ·cm": 0.3, "states at the Fermi level, per eV and atom": 0.8, "the perfect crystal's states there": 0.85}, "LDA": {"the residual resistivity, in µΩ·cm": 32.0, "the same from each cell alone, µΩ·cm": [36.1, 29.3, 30.7], "the same from η of 0.2 to 0.6 eV, µΩ·cm": 33.5, "the same for the perfect crystal, which should give zero, µΩ·cm": 0.3, "states at the Fermi level, per eV and atom": 0.8, "the perfect crystal's states there": 0.86}}, "the methods' range, as % of their mean": 1, "the resistivity over the number of defects for each 100 of all the sites, µΩ·cm": {"r²SCAN": 5.2, "PBEsol": 5.2, "LDA": 5.1}, "each element's rough share of the states at the Fermi level within the atoms' spheres, in r²SCAN, %": {"Ru": 99, "N": 1}, "the relaxed cells, in PBEsol": {"density, g/cm³": 12.3, "the perfect crystal's density, g/cm³": 12.7, "swelling over the perfect crystal with as many sites, % by volume (unsure by 0.5 points or more)": 3.6, "a guest's mean number of host atoms within 1.25 times its distance from the second nearest": {"Ru": 6.0}, "the largest principal strain of any cell against the perfect crystal, at equal volumes, % (unsure by up to 2 points)": 0.3, "rms move of the atoms from their sites, Å": 0.09, "shortest and typical distance from an atom of the first element to the nearest of the second, Å": {"N–N": [2.58, 3.25], "N–Ru": [1.96, 1.99], "Ru–Ru": [2.48, 2.59]}}, "the first cell": {"vectors, Å": [[5.438, -9.393, -8.575], [10.87, 0.009, 8.561], [-5.466, -9.423, 8.591]], "atoms, Å": [["N", 4.03, -7.03, -2.24], ["N", 8.14, -9.35, -6.39], ["N", 2.73, -14.15, 6.58], ["N", 5.42, -4.72, 10.69], ["N", 1.37, -16.51, 2.14], ["N", 5.42, -14.12, -2.1], ["N", 4.05, -16.43, 6.43], ["N", 4.06, -11.75, 10.77], ["N", 5.4, -9.4, 0.09], ["N", 10.87, -4.68, 6.48], ["N", 4.05, -11.77, 4.28], ["N", 8.15, -9.4, 2.27], ["Ru", 1.33, -14.82, 1.01], ["Ru", 2.8, -15.61, 3.2], ["Ru", -0.02, -12.55, 1.05], ["Ru", 1.29, -13.3, 3.19], ["Ru", -0.06, -12.53, 5.33], ["Ru", 1.21, -13.3, 7.58], ["Ru", -1.39, -10.2, 5.35], ["Ru", -0.01, -11.0, 7.48], ["Ru", -2.73, -7.84, 5.35], ["Ru", -1.34, -8.62, 7.43], ["Ru", 2.88, -17.18, 0.94], ["Ru", 4.19, -17.99, 3.23], ["Ru", 4.21, -14.82, 5.28], ["Ru", 5.54, -15.63, 7.56], ["Ru", 2.66, -12.53, 1.06], ["Ru", 4.06, -13.42, 3.12], ["Ru", 2.61, -12.57, 5.38], ["Ru", 4.18, -13.24, 7.57], ["Ru", 1.32, -10.19, 1.05], ["Ru", 2.58, -10.92, 3.2], ["Ru", 1.3, -10.17, 5.38], ["Ru", 2.69, -10.94, 7.53], ["Ru", 1.29, -10.18, 9.63], ["Ru", 2.58, -10.92, 11.82], ["Ru", -0.04, -7.86, 1.11], ["Ru", 1.32, -8.64, 3.22], ["Ru", -0.01, -7.88, 5.32], ["Ru", 1.34, -8.63, 7.49], ["Ru", 0.03, -7.85, 9.63], ["Ru", 1.36, -8.64, 11.77], ["Ru", -1.47, -5.55, 5.33], ["Ru", 0.0, -6.42, 7.49], ["Ru", 4.08, -14.89, 1.0], ["Ru", 5.42, -15.67, 3.14], ["Ru", 2.67, -12.52, -3.23], ["Ru", 3.95, -13.25, -1.05], ["Ru", 6.83, -14.86, 5.34], ["Ru", 8.13, -15.67, 7.5], ["Ru", 5.45, -12.57, 1.08], ["Ru", 6.86, -13.33, 3.19], ["Ru", 5.56, -12.57, 5.38], ["Ru", 6.79, -13.34, 7.53], ["Ru", 5.53, -12.56, 9.67], ["Ru", 6.83, -13.33, 11.8], ["Ru", 4.04, -10.26, -3.26], ["Ru", 5.37, -11.04, -1.1], ["Ru", 3.93, -10.26, 1.12], ["Ru", 5.5, -10.92, 3.24], ["Ru", 4.05, -10.08, 5.39], ["Ru", 5.44, -10.97, 7.51], ["Ru", 4.06, -10.09, 9.61], ["Ru", 5.53, -10.89, 11.81], ["Ru", 2.56, -7.89, -3.28], ["Ru", 3.92, -8.68, -1.07], ["Ru", 2.64, -7.82, 1.13], ["Ru", 4.05, -8.56, 3.22], ["Ru", 2.7, -7.84, 5.35], ["Ru", 4.06, -8.61, 7.5], ["Ru", 2.73, -7.85, 9.65], ["Ru", 4.08, -8.58, 11.81], ["Ru", 8.13, -17.24, 5.37], ["Ru", 9.47, -18.02, 7.47], ["Ru", 1.34, -5.47, 1.13], ["Ru", 2.7, -6.26, 3.2], ["Ru", 1.44, -5.53, 5.32], ["Ru", 2.74, -6.31, 7.49], ["Ru", 6.81, -14.89, 1.07], ["Ru", 8.12, -15.7, 3.23], ["Ru", -0.02, -3.12, 1.08], ["Ru", 1.37, -3.91, 3.2], ["Ru", 5.42, -12.47, -3.28], ["Ru", 6.89, -13.25, -1.07], ["Ru", 9.47, -14.86, 9.61], ["Ru", -0.12, -15.68, 3.22], ["Ru", 8.14, -12.55, 5.42], ["Ru", 9.5, -13.32, 7.5], ["Ru", 8.14, -12.53, 9.64], ["Ru", -1.38, -13.32, 3.18], ["Ru", 6.85, -10.3, 1.08], ["Ru", 8.15, -11.11, 3.32], ["Ru", 6.83, -10.16, 5.41], ["Ru", 8.15, -10.96, 7.51], ["Ru", 6.83, -10.16, 9.61], ["Ru", 8.12, -10.96, 11.78], ["Ru", 6.76, -10.19, 13.95], ["Ru", -2.76, -10.99, 7.5], ["Ru", 5.52, -7.92, -3.17], ["Ru", 6.87, -8.65, -1.04], ["Ru", 5.36, -7.69, 1.11], ["Ru", 6.64, -8.56, 3.28], ["Ru", 5.4, -7.83, 5.38], ["Ru", 6.79, -8.61, 7.5], ["Ru", 5.42, -7.89, 9.62], ["Ru", 6.78, -8.63, 11.79], ["Ru", 5.42, -7.85, 13.95], ["Ru", -4.09, -8.64, 7.48], ["Ru", 4.06, -5.32, -3.27], ["Ru", 5.45, -6.17, -1.05], ["Ru", 4.06, -5.46, 1.12], ["Ru", 5.42, -6.26, 3.27], ["Ru", 4.04, -5.48, 5.37], ["Ru", 5.43, -6.27, 7.5], ["Ru", 3.96, -5.57, 9.62], ["Ru", 5.43, -6.39, 11.81], ["Ru", 9.5, -14.9, 5.38], ["Ru", 10.85, -15.67, 7.47], ["Ru", -2.7, -12.53, 5.35], ["Ru", 4.07, -3.84, -1.04], ["Ru", 2.7, -3.14, 1.08], ["Ru", 4.06, -3.88, 3.22], ["Ru", 2.75, -3.14, 5.36], ["Ru", 4.06, -3.94, 7.49], ["Ru", 8.13, -12.56, 1.05], ["Ru", 9.43, -13.28, 3.27], ["Ru", 1.27, -0.86, 1.03], ["Ru", 2.69, -1.66, 3.25], ["Ru", 6.76, -10.21, -3.18], ["Ru", 8.21, -11.01, -1.11], ["Ru", -0.14, -17.29, 1.02], ["Ru", 6.57, -8.69, -5.28], ["Ru", 10.86, -12.54, 5.37], ["Ru", 1.34, -13.33, -1.11], ["Ru", 9.59, -10.25, 1.06], ["Ru", 10.9, -10.95, 3.25], ["Ru", 9.5, -10.19, 5.39], ["Ru", 10.84, -10.97, 7.5], ["Ru", 9.49, -10.19, 9.65], ["Ru", -0.01, -10.97, 3.21], ["Ru", 8.08, -7.91, -3.26], ["Ru", 9.49, -8.69, -1.03], ["Ru", 8.15, -7.71, 1.19], ["Ru", 9.65, -8.56, 3.25], ["Ru", 8.13, -7.81, 5.37], ["Ru", 9.49, -8.61, 7.5], ["Ru", 8.13, -7.83, 9.64], ["Ru", -1.39, -8.64, 3.22], ["Ru", 1.29, -14.86, 5.29], ["Ru", 8.01, -6.43, -0.93], ["Ru", 6.76, -5.46, 1.15], ["Ru", 8.15, -6.19, 3.25], ["Ru", 6.8, -5.47, 5.39], ["Ru", 8.1, -6.29, 7.5], ["Ru", 6.89, -5.54, 9.62], ["Ru", 8.17, -6.3, 11.78], ["Ru", 12.22, -14.89, 5.34], ["Ru", 2.66, -15.68, -1.12], ["Ru", 5.42, -3.09, 1.11], ["Ru", 6.73, -3.92, 3.25], ["Ru", 5.43, -3.14, 5.38], ["Ru", 6.81, -3.91, 7.48], ["Ru", 10.89, -12.42, 1.02], ["Ru", 12.3, -13.26, 3.22], ["Ru", -1.33, -10.21, 9.6], ["Ru", 5.47, -1.57, 3.23], ["Ru", 9.53, -10.21, -3.23], ["Ru", 10.88, -10.94, -1.11], ["Ru", 12.21, -10.17, 5.36], ["Ru", 2.66, -11.01, -1.09], ["Ru", 10.92, -7.8, 1.05], ["Ru", 12.2, -8.62, 3.16], ["Ru", 10.87, -7.87, 5.36], ["Ru", 1.29, -8.61, -1.03], ["Ru", 9.51, -5.51, 1.09], ["Ru", 10.86, -6.27, 3.2], ["Ru", 9.43, -5.54, 5.36], ["Ru", 10.86, -6.39, 7.56], ["Ru", 9.48, -5.5, 9.65], ["Ru", -0.02, -6.28, 3.2], ["Ru", 2.58, -12.58, 9.66], ["Ru", 9.53, -4.01, 3.23], ["Ru", 8.11, -3.11, 5.34], ["Ru", 9.39, -3.84, 7.51], ["Ru", 8.17, -3.11, 9.62], ["Ru", -1.4, -3.94, 3.19], ["Ru", 6.79, -0.75, 5.37], ["Ru", 8.15, -1.57, 7.46], ["Ru", 12.21, -10.19, 1.04], ["Ru", 13.56, -10.97, 3.18], ["Ru", 5.52, -17.25, 5.34], ["Ru", 12.28, -8.61, -1.07], ["Ru", 13.6, -7.83, 1.05], ["Ru", 4.02, -8.65, -5.36], ["Ru", 6.78, -14.88, 9.69], ["Ru", 13.61, -6.26, 3.16], ["Ru", 12.27, -5.5, 5.29], ["Ru", 2.65, -6.26, -0.98], ["Ru", 10.9, -3.02, 5.34], ["Ru", 1.48, -3.86, -1.03], ["Ru", 4.05, -10.2, 13.93], ["Ru", 10.87, -1.51, 7.47], ["Ru", 14.95, -10.16, 1.04], ["Ru", 5.38, -10.98, -5.37]]}, "run_times": ["relaxations with the learned potential PET-MAD, and not DFT, 5 runs (57 to 204 atoms): 25 to 47 s each on 4 vCPUs (AMD EPYC).", "PBEsol relaxation, in VASP, 4 runs (192 to 204 atoms): 1,286 to 7,524 s each on 32 vCPUs (AMD EPYC, Intel Xeon).", "r²SCAN single point with optical matrix elements, in VASP, 6 runs (192 to 204 atoms): 2,486 to 5,410 s each on 32 vCPUs (AMD EPYC, Intel Xeon).", "PBEsol single point with optical matrix elements, in VASP, 6 runs (192 to 204 atoms): 2,045 to 4,138 s each on 32 vCPUs (AMD EPYC).", "LDA single point with optical matrix elements, in VASP, 6 runs (192 to 204 atoms): 1,852 to 3,823 s each on 32 vCPUs (AMD EPYC, Intel Xeon)."]}